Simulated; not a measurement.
{"fragment": "Ni(CO)4", "formula": "NiC4O4", "covered_by": "CH3*, 5 in the cell, or 5.3 a nm²", "face": "NiAl(110)", "about": "Part of a network of reactions for the thermal atomic layer deposition of NiAl on itself. The slab was cut from the crystal at rev-vdW-DF2's lattice (a = 2.881 Å), and is 6.2 Å thick, with its lowest 50% of atoms held and Al and Ni outermost. In rev-vdW-DF2 it had the lowest surface energy of 8 endings of 5 low-index faces that aren't polar, each in its smallest cell, at chemical potentials midway between those of the film's equilibria with its two neighbouring solids. In rev-vdW-DF2's tests of this slab with Cl, CO and an adatom, a finer k-mesh than the energies' moved an energy of adsorption by up to 0.02 eV (1.2%), a wider cell (where the site was the same) by 0.01 eV (1.1%), and more held layers by 0.04 eV (2.9%), where the percentages are of those energies' mean size.", "method": "Plane-wave PAW DFT in our DFT code. rev-vdW-DF2 made the structures and vibrations, from starts that learned potentials proposed, and r²SCAN+rVV10, optB88-vdW and RPBE are single points on those structures. optB88-vdW is close kin to rev-vdW-DF2, so their agreement shows little. RPBE has no dispersion, so it binds large fragments too weakly, to the slab and to each other. A star marks what is adsorbed. Energies are electronic, with no zero-point energy unless they say so. PET-MAD ran with D3 dispersion. The slab is Al32Ni32, with its lowest 32 atoms held, in a cell of 0.94 nm² by 27.5 Å, with a dipole correction. Its k-mesh is 2×2 shifted for structures and 3×3 for energies, which are extrapolated from a Gaussian smearing of 0.2 eV. Each energy had a search for lower electronic states. rev-vdW-DF2's also tested for a magnet, and the other methods have spin only where it found one. In a bond or a structure the slab's atoms are marked (s) and the layer's (l), and z is from the slab's highest atom under the layer alone. Atoms count as bonded within 1.22 times the sum of their covalent radii plus 0.1 Å, and hollows of different stacking aren't told apart. Wavenumbers are with the slab held still, so by the reduced mass the stretch of a bond to one of its atoms is too low, by up to about half where that atom is much the lighter. The layer is held still too, so the stretch of a heavy atom's bond to one of its light atoms can be several times too low. The layer's copies are spectators, and whatever the equation names is added to them. Every structure has that same count, which stay whole on the slab but are arranged anew, and its energy is taken against the layer alone, as its own search arranged it, which needn't be the lowest way. What is added can squeeze the spectators into the rest of a small cell, which can cost more than on a wide face at this coverage. Only a metal atom that is added, bare or in a complex, may bond to spectators, and not if one of its ligands is their like. Any other bond to one counts as another species, and so as another step. Whether such a layer would form, or last at a process's temperature, isn't tested here.", "the_layer_alone_in_rev-vdW-DF2": {"copies_by_their_bonds": {"C to 1 Al and 2 Ni": 2, "C to 1 Al": 2, "C to 1 Al and 1 Ni": 1}}, "known_errors": ["Against 9 binding energies of H, O and small molecules on Ru, Rh and Ir, derived from measurements, the mean absolute error was 0.33 eV (29% of the mean size) in rev-vdW-DF2, 0.49 (43%) in r²SCAN+rVV10, 0.33 (29%) in optB88-vdW and 0.29 (25%) in RPBE. In rev-vdW-DF2, all of them were too strong. RPBE's error is mostly that of NH₃ and two alkanes, which it binds too weakly or not at all. In rev-vdW-DF2, 7 differences between them of over 0.2 eV (0.61 on average) were 25% off, and 100% had the right sign. So rev-vdW-DF2 missed our pass mark (0.2 eV and 25%, with differences under 50% off and 85% right in sign). Trends between faces are barely tested. No measured case had a halogen, a precursor or a large ligand, or was on Mo or a compound.", "In all 26 whole reactions that were checked against tabulated enthalpies (of metal halides, carbonyls and RuO₄), all four methods put the way from the gaseous precursor to the film too far uphill, by a mean 1.6 to 1.9 eV a molecule (47% to 57% of the mean size). Their spread doesn't show this error, and how it's shared among the steps is unknown.", "That check is of clean faces. Among spectators only two values were checked, water's binding among O on Ru and CO's barrier to burning among O on Rh (with 0.44 of a layer, against the measured 0.5), and the mean absolute error was 0.18 eV (20% of the mean size) in rev-vdW-DF2, 0.33 (37%) in r²SCAN+rVV10, 0.18 (21%) in optB88-vdW and 0.27 (30%) in RPBE. These are too few for a pass.", "A lower arrangement may exist. A fragment that is no step's reactant has seldom had such a start.", "Of 161 random states and tops on covered faces, a search twice as long from another seed found one lower by over 0.1 eV for 29 (18%), by 1.12 eV at most, and only a higher one for 25. It found one for 1 of the 2 that had none.", "In 14 random cases with no spin in the narrower cells, VASP's r²SCAN+rVV10 gave the saddles' heights over their two ends within 0.008 eV of this program's on average (1.0% of their mean size), and 0.04 eV at worst."], "search": "The learned potential PET-MAD relaxed 56 starts, and then 48 changes to the lowest. The starts brought the free molecule down onto the layer or into a hole in it, or took its poses from the clean face, so a lower form may lie behind a barrier. One more had DFT's state on the clean face, held while the spectators settled. Another learned potential relaxed the lowest again. DFT relaxed 6 of the proposed structures.", "reaction": "Ni(CO)4(g) → Ni(CO)4*", "its_energy_eV": {"covered": {"rev-vdW-DF2": -1.66, "r²SCAN+rVV10": -2.02, "optB88-vdW": -1.65, "RPBE": 0.21, "range": "2.23 eV, 161% of their mean size (0.37 eV without RPBE)", "signs": "differ, but only by RPBE's"}, "clean": {"rev-vdW-DF2": -1.73, "r²SCAN+rVV10": -2.12, "optB88-vdW": -1.66, "RPBE": -0.4}}, "rise_from_the_clean_face_eV": {"rev-vdW-DF2": 0.07, "r²SCAN+rVV10": 0.1, "optB88-vdW": 0.01, "RPBE": 0.61, "range": "0.60 eV, 304% of their mean size (0.09 eV without RPBE)", "signs": "too near zero to tell"}, "in_rev-vdW-DF2": {"bonded": "Ni to 2 Al and 2 Ni; C to 1 Ni (×2)", "bonded_on_the_clean_face": "Ni to 2 Al and 2 Ni; C to 1 Ni (×2)", "bonds_to_the_slab_Å": {"Ni1–Ni(s)": [2.52, 2.55], "Ni1–Al(s)": [2.67, 2.76], "C4–Ni(s)": [1.79], "C6–Ni(s)": [1.79]}, "own_bonds_Å": {"Ni1–C2": 1.8, "C2–O3": 1.15, "Ni1–C4": 2.16, "C4–O5": 1.18, "Ni1–C6": 2.1, "C6–O7": 1.18, "Ni1–C8": 1.81, "C8–O9": 1.15}, "bader_charge_e": -1.03, "bader_charges_e": {"Ni1": 0.2, "C2": 0.92, "O3": -1.11, "C4": 0.7, "O5": -1.12, "C6": 0.7, "O7": -1.12, "C8": 0.9, "O9": -1.11}, "work_function_eV": {"the_layer_alone": 4.12, "with_it": 4.66}, "wavenumbers_cm-1": "54 67 77 84 95 109 123 131 143 167 204 280 300 353 375 399 416 423 428 440 452 481 485 1795 1808 1985 2015", "to_the_nearest_spectators_Å": ["O7–H(l) 2.32", "O7–H(l) 2.44", "O5–H(l) 2.49"], "structure_Å": "Ni1 0.00 0.00 1.66; C2 -1.05 0.93 2.79; O3 -1.66 1.47 3.60; C4 1.47 1.57 1.52; O5 2.02 1.92 2.50; C6 -1.36 -1.59 1.55; O7 -1.80 -2.10 2.53; C8 1.18 -0.99 2.61; O9 1.86 -1.58 3.33; Al(s) 1.52 -1.07 -0.26; Al(s) -1.63 1.24 -0.19; Ni(s) -1.12 -1.29 -0.20; Ni(s) 0.99 1.44 -0.20; H(l) -2.80 -3.98 1.61; H(l) -4.07 -1.51 1.86; H(l) 4.43 1.44 2.09"}, "run_times": ["a search for a fragment's layers with the learned potential PET-MAD (128 atoms): 3,520 s on 16 vCPUs (AMD EPYC).", "anneals by molecular dynamics, and relaxations with a learned potential, and not DFT (84 atoms): 90 s on one shared H100.", "relaxations with a learned potential, and not DFT, 2 runs (84 to 93 atoms): 2 to 3 s each on one shared H100.", "rev-vdW-DF2 relaxation of a slab in our DFT code, 11 runs (84 to 93 atoms): 40 to 477 s each on 16 vCPUs (AMD EPYC, Intel Xeon).", "rev-vdW-DF2 single point on a slab in our DFT code, with a search for lower electronic states, 4 runs (84 to 93 atoms): 21 to 437 s each on 16 vCPUs (AMD EPYC).", "a search for a fragment's poses with the learned potential PET-MAD (73 atoms): 738 s on 16 vCPUs (AMD EPYC).", "a search for a fragment's poses among spectators with the learned potential PET-MAD (93 atoms): 578 s on 16 vCPUs (Intel Xeon).", "a search for spectators' places around a held fragment with the learned potential PET-MAD (93 atoms): 215 s on 16 vCPUs (AMD EPYC).", "r²SCAN+rVV10 single point on a slab in our DFT code, with a search for lower electronic states, 2 runs (84 to 93 atoms): 91 to 221 s each on 16 vCPUs (AMD EPYC).", "optB88-vdW single point on a slab in our DFT code, with a search for lower electronic states, 2 runs (84 to 93 atoms): 61 to 148 s each on 16 vCPUs (AMD EPYC, Intel Xeon).", "RPBE single point on a slab in our DFT code, with a search for lower electronic states, 2 runs (84 to 93 atoms): 59 to 93 s each on 16 vCPUs (Intel Xeon).", "rev-vdW-DF2 force constants of an adsorbate by finite differences in our DFT code, 2 runs (93 atoms): 637 to 1,040 s each on 16 vCPUs (Intel Xeon)."]}